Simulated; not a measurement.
{"formula": "CsTlPu2Cl8", "space_group": "P2/m", "property": "relaxed structure and formation energy", "method": {"name": "r²SCAN+U (U = 1 eV on Pu)", "program": "dft", "known_error": "On 18 oxides and halides of Np and Pu in our tests, each left out of the fit of its elements' energies, it missed measured formation enthalpies by 0.04 eV per atom on average, but, partly against estimated enthalpies, it put some halides 0.05 to 0.27 too low."}, "notes": ["A learned potential took the relaxation's first steps, and DFT finished it. No distortion of lower symmetry was looked for, except any that an order of spins or orbitals brings, so the crystal may be unstable against one.", "The values with spin–orbit coupling rest on a further run, with no atom moved and the spins started along c. All the others leave it out.", "The hull is built from a list of measured and predicted phases of these elements, in the same method. Most of those were relaxed by a learned potential and then loosely by DFT, which in a few left the potential's cell as it was.", "The energies of the metals with a U, and of O₂, F₂ and Cl₂, each have a shift that is fitted to measured formation enthalpies.", "The density takes Pu's mass number as 244.", "A label such as Cl1 counts that element's sites, in the structure's order.", "The formation energy is relative to bcc Cs, hcp Tl, Pu's fitted energy and Cl₂'s fitted energy.", "Our list of phases has no other structure of this formula, so none was compared.", "The moments on plutonium are the spins alone, without the orbital moment, which opposes the spin and is usually as large or larger. The real moments on plutonium, and their order, may be quite different, or they may vanish. With five 5f electrons plutonium's real moment is about 1 μB at most, and with six it is zero, so a larger spin here doesn't mean a larger real moment.", "Plutonium has no stable isotope, so this crystal is radioactive.", "Its gap is called direct or indirect in the zone of the magnetic cell, which is twice as large as the crystal's primitive cell and folds its bands.", "The formation energy isn't corrected for spin–orbit coupling.", "In our tests on NpO₂ and PuO₂, the gap in r²SCAN+U was 0.9 to 1.4 eV too narrow (against the measured gaps in McCleskey et al., J. Appl. Phys. 113, 013515, 2013).", "With spin–orbit coupling a gap in r²SCAN+U is usually too narrow, so it needn't be nearer the real one than the gap without.", "r²SCAN+U can choose the wrong magnetic order, or give one to a crystal that really has none."], "caution": "Some of these results are doubtful; see the notes after them.", "structure": {"cell": {"a": 6.358, "b": 8.679, "c": 7.859, "beta": 90.12}, "sites": [["Cs", "1a", 0, 0, 0], ["Tl", "1b", 0, 0.5, 0], ["Pu", "2l", 0.5, 0.2537, 0.5], ["Cl", "2m", 0.2665, 0, 0.6122], ["Cl", "2n", 0.262, 0.5, 0.6233], ["Cl", "4o", 0.2861, 0.2653, 0.2082]], "relaxed_in": "r²SCAN+U (U = 1 eV on Pu)", "before_relaxation": {"source": "a calculated one from the Alexandria database", "space_group": "P2/m", "cell": {"a": 6.863, "b": 8.627, "c": 7.595, "beta": 91.81}, "sites": [["Cs", "1a", 0, 0, 0], ["Tl", "1b", 0, 0.5, 0], ["Pu", "2l", 0.5, 0.2534, 0.5], ["Cl", "2m", 0.2855, 0, 0.6155], ["Cl", "2n", 0.2821, 0.5, 0.6244], ["Cl", "4o", 0.2891, 0.2646, 0.201]]}}, "values": {"formation_energy_eV_per_atom": -2.171, "energy_above_hull_meV_per_atom": 74, "band_gap_eV": 2.03, "gap_is_direct": true, "least_direct_gap_eV": 2.03, "density_g_per_cm3": 4.25, "volume_Å3_per_atom": 36.14, "magnetic_order": "antiferromagnetic", "kind_of_order_is_decided_in_this_method": true, "net_moment_μB_per_formula_unit": 0.0, "band_gap_with_spin_orbit_eV": 1.82, "dimensions_of_bonding": 3, "is_polar": false, "nearest_neighbours_Å": {"Pu–Cl": 2.67, "Tl–Cl": 3.18, "Cs–Cl": 3.36}, "neighbours": {"Cs": "6 Cl (4 at 3.36 and 2 at 3.49 Å) [CsCl₆ octahedron, angles 81 to 99°]", "Tl": "6 Cl (4 at 3.18 and 2 at 3.40 Å) [TlCl₆ octahedron, angles 80 to 100°]", "Pu": "6 Cl (2 at 2.67, 2 at 2.79 and 2 at 2.80 Å) [PuCl₆ octahedron, angles 76 to 102°]", "Cl1": "2 Pu at 2.80 Å (104° apart) and 1 Cs at 3.49 Å", "Cl2": "2 Pu at 2.79 Å (100° apart) and 1 Tl at 3.40 Å", "Cl3": "1 Pu at 2.67 Å, 1 Tl at 3.18 Å and 1 Cs at 3.36 Å"}, "lowest_mixture_of_other_formulas": [{"formula": "PuCl3", "space_group": "P6_3/m", "share_of_atoms": 0.389, "formation_energy_eV_per_atom": -2.461, "structure_is_from": "the Materials Project"}, {"formula": "Tl2PuCl5", "space_group": "Pnma", "share_of_atoms": 0.333, "formation_energy_eV_per_atom": -1.865, "structure_is_from": "Alexandria"}, {"formula": "Cs3PuCl6", "space_group": "C2/c", "share_of_atoms": 0.278, "formation_energy_eV_per_atom": -2.399, "structure_is_by_analogy": true}], "energy_above_that_mixture_meV_per_atom": 74}, "notes_on_the_results": {"notes": ["The lowest orders that were compared lie within 1 meV per magnetic atom of each other, so in this method the crystal would order only below about 10 K, if at all, unless other pairs of spins couple more strongly.", "Through its 6 Cl, Tl shares corners with 8 Pu. Through its 6 Cl, Pu shares edges with 2 Pu, and corners with 4 Tl. That count leaves out Cs.", "Occupations of the f shells' natural orbitals, out of 1 for each spin, with U = 1 eV on Pu: Pu, majority 1.00, 0.99 × 4, 0.09, 0.06 and minority 0.05, 0.04, 0.03, 0.02, 0.01 × 2, 0.00. These 5f orbitals are found without spin–orbit coupling, which would mix them, so the real states are combinations of them.", "The electrons with a U may settle in several states, and this is the lowest that a search found in this cell."]}, "run_times": {"relaxation_and_ground_state": ["The learned potential PET-OMat, first guess at the structure, which DFT may not use (12 atoms): 8 s on 4 vCPUs (AMD EPYC).", "r²SCAN+U single point, 9 runs (spin-polarised): from 49 s (12 atoms, 24 k-points) to 96 s (12 atoms, 32 k-points, light settings) on 4 vCPUs (Intel Xeon), summing to 10 min.", "r²SCAN+U single point, 21 runs (spin-polarised, light settings): from 20 s (24 atoms, 12 k-points) to 84 s (24 atoms, 18 k-points) on 16 vCPUs (Intel Xeon), summing to 15 min.", "r²SCAN+U search for the lowest filling of the orbitals, 2 runs (spin-polarised, light settings): 30 s (12 atoms, 8 k-points) and 60 s (24 atoms, 6 k-points) on 4 vCPUs (Intel Xeon).", "r²SCAN+U relaxation, 7 runs (spin-polarised): from 54 s (12 atoms, 24 k-points, 2 steps) to 8.2 min (12 atoms, 24 k-points, 16 steps) on 16 vCPUs (Intel Xeon), summing to 23 min.", "r²SCAN+U single point with band energies, 3 runs (24 atoms, spin-polarised): from 63 s (8 k-points, bands at 12 k-points) to 3.9 min (48 k-points, bands at 26 k-points) on 16 vCPUs (Intel Xeon), summing to 7.5 min.", "r²SCAN+U+SOC single point with band energies (24 atoms, 8 k-points, bands at 12 k-points): 9.4 min on 16 vCPUs (Intel Xeon).", "r²SCAN+U+SOC single point with band energies (24 atoms, 8 k-points, with a search for the band edges over many further k-points): 31 min on 32 vCPUs (Intel Xeon).", "Together these used 32 vCPU-hours."]}}